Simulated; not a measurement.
{"formula": "Mo2Rh6Pt", "space_group": "C2/m", "property": "plasma frequency and Fermi velocity", "method": {"name": "r²SCAN", "program": "The DFT code and BoltzTraP2 26.3.1", "known_error": "In our tests on 28 metals, its plasma frequencies missed the measured ones by 13% in the median and were mostly too high, most of all in the magnets Fe and FeSn, at 1.7 and 2.6 times the measured."}, "notes": ["BoltzTraP2 interpolated the bands from 3588 irreducible k-points. The sums over the Fermi surface are at 300 K, without spin–orbit coupling. The plasma frequency is Drude's, unscreened. All electrons are taken to have one mean free path λ, which isn't calculated. Correlations that make electrons heavier are left out."], "values": {"plasma_frequency_eV": 3.9, "rms_fermi_velocity_1e5_m_per_s": 3.08, "resistivity_times_mean_free_path_1e-16_ohm_m2": 11.3, "lowest_plasma_frequency_eV": 3.63, "highest_plasma_frequency_eV": 4.05, "resistivity_times_mean_free_path_along_best_axis_1e-16_ohm_m2": 10.1, "resistivity_times_mean_free_path_along_worst_axis_1e-16_ohm_m2": 12.7}, "structure": {"cell": {"a": 8.574, "b": 3.861, "c": 8.122, "beta": 108.04}, "sites": [["Mo", "4i", 0.3257, 0, 0.7721], ["Rh", "4i", 0.0026, 0, 0.6681], ["Rh", "4i", 0.3314, 0, 0.4481], ["Rh", "4i", 0.3326, 0, 0.1132], ["Pt", "2a", 0, 0, 0]], "relaxed_in": "r²SCAN", "starting_structure": "a calculated one from the Alexandria database"}, "ground_state": {"method": "r²SCAN", "program": "dft", "energy_above_hull_meV_per_atom": 58, "magnetic_order": "none"}, "notes_on_the_results": {"notes": ["The plasma frequency is 4.05 eV along b, 4.01 at 8° from the normal to the bc plane and 3.63 at 8° from c, with a root mean square of 3.90. On their own k-mesh, these sums have 0.87 states per eV and atom at the Fermi level.", "The resistivity times λ is 10.1 × 10⁻¹⁶ Ω m² along b, 11.5 at 4° from the normal to the bc plane and 12.7 at 4° from c, with a harmonic mean of 11.3."]}, "run_times": {"this_property": ["r²SCAN single point with band energies, 11 runs (9 atoms, 384 k-points): from 10 s (bands at 164 k-points) to 23 s (bands at 897 k-points) on 16 vCPUs (AMD EPYC), summing to 3.1 min.", "BoltzTraP2, band interpolation and Boltzmann transport, 3 runs (9 atoms, 9 bands): from 4 s (164 irreducible k-points) to 10 s (1,214 irreducible k-points) on 4 vCPUs (AMD EPYC), summing to 21 s.", "BoltzTraP2, band interpolation and Boltzmann transport (9 atoms, 9 bands, 3,588 irreducible k-points): 31 s on 32 vCPUs (Intel Xeon).", "Together these used 67 vCPU-minutes."]}}